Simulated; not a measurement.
{"formula": "TiNb2V", "space_group": "P4/mmm", "property": "magnetic moments under pressure", "method": {"name": "r²SCAN, from cells of slightly less and more volume with the shape and atoms relaxed, at 0 K", "program": "dft", "known_error": "In our tests of r²SCAN on three strongly magnetic metals, the net moment's fall with pressure was within 12% of the measured one in two of them, but three times too small in YFe₂, and in 29 crystals whose d ln m/d ln V was 1 or more, another meta-GGA found no magnetic order in half, and typically differed by a factor of two in the rest."}, "notes": ["The remaining notes are on the crystal's structure and ground state.", "r²SCAN can give a metal moments that are too large, or that the real one lacks, and can choose the wrong order."], "structure": {"cell": {"a": 3.219, "c": 6.524}, "sites": [["Ti", "1a", 0, 0, 0], ["Nb", "2h", 0.5, 0.5, 0.2632], ["V", "1b", 0, 0, 0.5]], "relaxed_in": "r²SCAN", "starting_structure": "a calculated one from the Alexandria database"}, "values": {"log_moment_slope_with_log_volume": 3.06, "hydrostatic_bulk_modulus_GPa": 135}, "ground_state": {"method": "r²SCAN", "program": "dft", "energy_above_hull_meV_per_atom": 73, "magnetic_order": "antiferromagnetic"}, "notes_on_the_results": {"notes": ["With 2% less and more volume (steps of 0.02 in ln V), and the shape and atoms relaxed, in the same magnetic order, the pressure changes by +2.79 and −2.62 GPa, which is a bulk modulus of 135 GPa. Each 1% of volume changes a by 0.36% and c by 0.27%.", "The integral of the spin density's size, which is 0.81 μB per atom, changes by −6.34% when squeezed and by +5.90% when stretched, so d ln m/d ln V is 3.06."]}, "run_times": {"this_property": ["r²SCAN relaxation in a fixed cell, 7 runs (8 atoms, 640 k-points, spin-polarised): from 17 s (1 step) to 35 s (3 steps) on 16 vCPUs (Intel Xeon), summing to 2.9 min."]}}